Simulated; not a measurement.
{"formula": "Ti3Mn2Co", "space_group": "P4/mmm", "property": "orbital make-up of the electronic states", "method": {"name": "r²SCAN, with Löwdin's projections of the states", "program": "our DFT code", "known_error": "In our tests on 61 crystals, our DFT code and VASP agreed within 0.05 eV on a centre and 1 point on a share nine times in ten, but another choice of orbitals often changes a share by 10 to 60% of itself, and typically moves a centre by 0.1 eV, or by 0.3 for an early metal's d and 0.7 for a metal's p."}, "notes": ["Our DFT code projects the states on free atoms' orbitals, made orthogonal by Löwdin's method, and our own script averages over energy, so counts and shares are approximate.", "A shell's centre is the mean energy of the middle 80% of its filled states, over all its element's atoms, and its marks are the means around their 10% and 90% points. Its count includes its share of the bonds, so a formally empty shell has one too.", "Energies are from the Fermi level, and states are counted down to −12 eV, or −17 for Ti 3d. A shell may have gaps between its marks, so its centre is a mean and needn't be a level. Weight in a distant band can pull a mark far out, and the centre too.", "Densities of states are of both spins, and are converged to about 5%, except beside narrow peaks and in dips. Those at the Fermi level are averaged over about 0.1 eV, so beside a steep edge they take in its tail.", "The rest of the states lies in shells that aren't named, such as most elements' outer s, or in no orbital, as between the atoms. Most metals' empty p shells aren't projected on, so their neighbours' counts and shares take in part of that weight.", "The remaining notes are on the crystal's structure and ground state.", "r²SCAN puts the magnetic metals Cr, Fe and Co too low in energy beside many of their compounds, so one that has been made can seem unstable, most of all where that element is among its competing phases.", "r²SCAN can give a metal moments that are too large, or that the real one lacks, and can choose the wrong order."], "caution": "The crystal's structure or ground state is in some doubt; see the notes after the results.", "values": {"filled_shells": {"Ti 3d": {"electrons_per_atom": 3.0, "centre_eV": -1.95, "lower_mark_eV": -3.6, "upper_mark_eV": -0.6}, "Mn 3d": {"electrons_per_atom": 6.0, "centre_eV": -1.7, "lower_mark_eV": -3.1, "upper_mark_eV": -0.6}, "Co 3d": {"electrons_per_atom": 7.9, "centre_eV": -2.31, "lower_mark_eV": -3.6, "upper_mark_eV": -1.2}}, "states_at_the_fermi_level_per_eV_per_atom": 0.58, "mean_states_per_eV_per_atom_in_ranges_from_the_fermi_level": {"−1.5 to 0 eV": 1.31, "−0.3 to 0 eV": 0.67, "0 to 0.3 eV": 0.54, "0 to 1.5 eV": 0.84}, "shares_at_the_fermi_level_percent": {"Mn 3d": 47, "Ti 3d": 31, "Co 3d": 5, "the rest": 17}, "states_at_the_fermi_level_per_eV_per_atom_of_its_element": {"Ti 3d": 0.37, "Mn 3d": 0.82, "Co 3d": 0.18}}, "structure": {"cell": {"a": 2.981, "c": 8.93}, "sites": [["Ti", "1a", 0, 0, 0], ["Ti", "2g", 0, 0, 0.332], ["Mn", "2h", 0.5, 0.5, 0.1691], ["Co", "1d", 0.5, 0.5, 0.5]], "relaxed_in": "r²SCAN", "starting_structure": "a calculated one from the Alexandria database"}, "ground_state": {"method": "r²SCAN", "program": "our DFT code", "energy_above_hull_meV_per_atom": 13, "magnetic_order": "ferrimagnetic", "kind_of_order_is_decided_in_this_method": false}, "notes_on_the_results": {"notes": ["Within 1.5 eV of the Fermi level the density of states, per eV and atom and averaged over about 0.1 eV, is highest (2.35) at −1.40 eV. Within 1.5 eV of the Fermi level it is lowest (0.53) at +0.15 eV.", "The remaining notes are on the crystal's structure and ground state.", "The magnetic order is undecided, since the lowest states are too close to rank with confidence."]}, "run_times": {"this_property": ["Our DFT code, r²SCAN single point with density of states, 2 runs (6 atoms, 3,872-point k-mesh for the density of states, spin-polarised): 29 s (576 k-points) and 46 s (1,944 k-points) on 16 vCPUs (AMD EPYC)."]}}